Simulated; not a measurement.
{"formula": "Sc2Ag8Zn", "space_group": "C2/m", "property": "electric field gradients and quadrupole couplings", "method": {"name": "r²SCAN", "program": "dft", "known_error": "In our tests on 74 crystals, 83 quadrupole couplings of various elements lay typically 10% from the measured ones, and within 25% four times in five, though small ones can be far off."}, "notes": ["The gradients are for atoms at rest. Vzz is the tensor's principal value of largest size. A coupling is the size of eQVzz/h, for the isotope's tabulated quadrupole moment Q (Stone, IAEA, INDC(NDS)-0833, 2021). A site's number counts its element's sites in the structure's order."], "caution": "Some of these results are doubtful; see the notes after them.", "values": {"sites": {"Sc": {"Vzz_1e21_V_per_m2": 0.39, "asymmetry": 0.41, "Vzz_axis": "towards a neighbouring Ag", "isotope": "45Sc", "quadrupole_coupling_size_MHz": 2.08, "highest_NQR_line_MHz": 0.438}, "Ag1": {"Vzz_1e21_V_per_m2": 1.4, "asymmetry": 0.8}, "Ag2": {"Vzz_1e21_V_per_m2": 4.17, "asymmetry": 0.08}, "Ag3": {"Vzz_1e21_V_per_m2": -3.05, "asymmetry": 0.65}, "Ag4": {"Vzz_1e21_V_per_m2": 3.16, "asymmetry": 0.01}, "Zn": {"Vzz_1e21_V_per_m2": -2.58, "asymmetry": 0.44, "isotope": "67Zn", "quadrupole_coupling_size_MHz": 7.62, "highest_NQR_line_MHz": 2.21}}}, "structure": {"cell": {"a": 13.327, "b": 4.763, "c": 7.287, "beta": 122.1}, "sites": [["Sc", "4i", 0.2749, 0, 0.197], ["Ag", "4i", 0.0862, 0, 0.744], ["Ag", "4i", 0.181, 0, 0.4723], ["Ag", "4i", 0.3688, 0, 0.9124], ["Ag", "4i", 0.457, 0, 0.6412], ["Zn", "2a", 0, 0, 0]], "relaxed_in": "r²SCAN", "starting_structure": "a calculated one from the Alexandria database"}, "ground_state": {"method": "r²SCAN", "program": "dft", "energy_above_hull_meV_per_atom": 73, "magnetic_order": "none"}, "notes_on_the_results": {"notes": ["At Sc, a coarser mesh of k-points changes the gradient by 9%.", "At Ag1, Ag2, Ag3, Ag4 and Zn, a coarser mesh of k-points may change the gradient by up to a quarter, or by 0.04 × 10²¹ V/m² where it is small.", "Where the asymmetry is near 1, Vzz's sign and axis say little."]}, "run_times": {"this_property": ["r²SCAN single point with electric field gradients, 2 runs (11 atoms): 15 s (525 k-points) and 36 s (1,080 k-points) on 16 vCPUs."]}}